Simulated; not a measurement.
{"formula": "Y4CTeSe2", "space_group": "P2/m", "property": "optical response and colour of a metal", "method": {"name": "r²SCAN", "program": "dft", "known_error": "In our tests on 21 metals, its reflectance near 633 nm missed the measured one by 4 percentage points in the median, but by 19 to 28 in copper, TiN and AuAl₂, and in an earlier test by 38 in VN."}, "notes": ["The spectrum is that of independent particles, without local fields or spin–orbit coupling. The free electrons' damping isn't calculated, but taken as 0.1 eV. The transitions between bands are smeared by 0.1 eV, and their lifetimes, which would smooth peaks and dips, are left out.", "A reflectance is a flat surface's at normal incidence, and the colour is that of its mirror reflection in daylight. They and ε are means over polarisations. The film is free-standing and has that mean ε, and the sunlight is AM1.5G. The sphere is far smaller than the wavelength, and a value for a range is a mean over photon energy. The dip is the lowest clear local minimum from 390 to 750 nm, and its place is only rough.", "The lowest plasmon is taken as the first energy at which ε₁ rises through zero with an ε₂ under 2, or under 5 if that zero is sharp. The strongest peak of energy loss can lie far higher. Over 8 eV ε₁ often grazes zero, so the plasmon can be many eV wide, and another zero could have counted. Its energy hasn't been tested against measurement."], "values": {"unscreened_plasma_energy_of_free_electrons_eV": 2.88, "least_unscreened_plasma_energy_over_polarisations_eV": 2.19, "polarisation_of_plasmon_and_onset": "in the direction in which the crystal conducts best", "lowest_plasmon_eV": 16.25, "interband_onset_eV": null, "reflectance_percent": {"450 nm": 22, "550 nm": 30, "633 nm": 25, "650 nm": 25}, "permittivity_at_633_nm": {"ε1": 5.9, "ε2": 5.0}, "dip_in_reflectance": {"wavelength_nm": 450, "reflectance_percent": 22}, "interband_ε2": {"0.5 eV": 26, "0.75 eV": 11, "1 eV": 10, "1.25 eV": 5.6, "1.5 eV": 5.6, "2 eV": 5.1, "3 eV": 5.0, "5 eV": 8.8}, "colour_CIELAB": {"L*": 60, "a*": -7, "b*": 7, "C*": 10}, "sunlight_absorbed_by_an_opaque_piece_percent": 65, "daylight_through_a_10_nm_film_percent": 52, "width_of_hyperbolic_range_eV": 0.0, "absorption_of_a_small_sphere_in_water_um2_per_um3": {"400 to 700 nm": 14, "700 to 1350 nm": 12}, "mean_interband_ε2_from_800_to_2500_nm": 10}, "structure": {"cell": {"a": 6.978, "b": 3.975, "c": 7.241, "beta": 109.28}, "sites": [["Y", "2m", 0.2302, 0, 0.7971], ["Y", "2n", 0.2158, 0.5, 0.2061], ["C", "1a", 0, 0, 0], ["Te", "1f", 0, 0.5, 0.5], ["Se", "1e", 0.5, 0.5, 0], ["Se", "1g", 0.5, 0, 0.5]], "relaxed_in": "r²SCAN", "starting_structure": "a calculated one from the Alexandria database"}, "ground_state": {"method": "r²SCAN", "program": "dft", "energy_above_hull_meV_per_atom": 90, "magnetic_order": "none"}, "notes_on_the_results": {"notes": ["The free electrons' plasma energy is 2.88 eV (3.2 at 7° from a, 3.2 along b and 2.2 nearly perpendicular to the ab plane). The plasmon is given for light polarised in the direction in which the crystal conducts best. That polarisation's ε₁ first rises through zero at 1.36 eV, but with an ε₂ of 5.0 that is too damped to count as a plasmon. With such a loss a zero counts only if its width is under a fifth of its energy, and this one's width is 0.64 eV. The lowest zero that is sharp, or has little loss, is the plasmon at 16.25 eV.", "Up to 8 eV, the mean ε₂ of the transitions between bands has local peaks of 26 at 0.4 eV, 7.1 at 2.3 eV and 9.0 at 6.2 eV. For light polarised in the direction in which the crystal conducts best, the ε₂ of the transitions between bands is already over 1 at 0.3 eV, the lowest energy that is looked at, so no onset is given. A clear window, in which it stays under 1 just above the plasmon, is looked for only where the plasmon lies under 5 eV.", "At 633 nm, by axis, ε is 3.3 + 4.4i along b, 4.3 + 4.4i at 8° from a and 10 + 6.3i nearly perpendicular to the ab plane. Depending on the polarisation, the reflectance runs from 22 to 32%, a contrast of 10 points.", "Between 0.5 and 5 eV, a small sphere of it in water absorbs with its most prominent peak at 1.53 eV, where its cross-section for each volume is 15 μm² per μm³ and ε is −1.2 + 5.7i for the polarisation that absorbs most. By 5 eV that cross-section has risen further, to 35. The sphere's plasmon needs ε₁ near −3.5 and a small ε₂.", "From 0.81 eV to 1.62 eV, ε₁ is negative for one polarisation and positive for another, and that is the widest of several such stretches. But to count as hyperbolic it has to be larger in size than ε₂ in both, and no such range is 0.05 eV wide. Within that stretch it comes nearest at 1.12 eV, where ε is −5.2 + 8.2i nearly perpendicular to the bc plane and 5.1 + 3.7i at 9° from c."]}, "run_times": {"this_property": ["r²SCAN single point with independent-particle optics (8 atoms, 320 k-points, 160-point k-mesh for the optics, 123 bands, k·p interpolation between the k-points): 65 s on 4 vCPUs (AMD EPYC)."]}}